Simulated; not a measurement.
{"formula": "RhPt12Sb3", "space_group": "P4/mmm", "property": "relaxed structure and formation energy", "method": {"name": "r²SCAN", "program": "our DFT code", "known_error": "On alloys and other crystals with few anions or none in our tests, it missed measured formation enthalpies by 0.05 eV per atom and volumes by 1.5% on average. Its competing phases and elements may have used any of our builds. Put on one zero, their energies agreed within 0.13 meV per atom in nine of ten, but about one magnetic run in fifty ended in another state."}, "notes": ["A learned potential took the relaxation's first steps, and DFT finished it. No distortion of lower symmetry was looked for, except any that an order of spins or orbitals brings, so the crystal may be unstable against one.", "The values with spin–orbit coupling rest on a further run, with no atom moved and the spins started along c. All the others leave it out. In our tests on six compounds, our DFT code and VASP differed by 0.01 eV per atom on average in the coupling's effect on the formation energy.", "The hull is built from a list of measured and predicted phases of these elements, in the same method. Most of those were relaxed by a learned potential and then loosely by DFT, which in a few left the potential's cell as it was.", "In our tests the cohesive energies of 22 transition metals missed by 0.4 eV per atom on average, and a compound carries its elements' errors in proportion.", "The states at the Fermi level are averaged over about 0.1 eV.", "A label such as Pt1 counts that element's sites, in the structure's order.", "The formation energy is relative to fcc Rh, fcc Pt and rhombohedral Sb.", "Our list of phases has no other structure of this formula, so none was compared.", "The magnetic orders were compared without spin–orbit coupling, which is strong on Rh, and can change which is lowest.", "r²SCAN can give a metal moments that are too large, or that the real one lacks, and can choose the wrong order."], "caution": "Some of these results are doubtful; see the notes after them.", "values": {"formation_energy_eV_per_atom": -0.105, "energy_above_hull_meV_per_atom": 100, "cohesive_energy_eV_per_atom": 5.18, "band_gap_eV": 0.0, "states_at_fermi_level_per_eV_per_atom": 0.64, "unenhanced_sommerfeld_coefficient_mJ_per_K2_per_mol_of_atoms": 1.51, "density_g_per_cm3": 17.85, "volume_Å3_per_atom": 16.33, "magnetic_order": "ferromagnetic", "kind_of_order_is_decided_in_this_method": false, "net_moment_μB_per_formula_unit": 1.33, "formation_energy_with_spin_orbit_eV_per_atom": -0.072, "band_gap_with_spin_orbit_eV": 0.0, "states_at_fermi_level_with_spin_orbit_per_eV_per_atom": 0.72, "dimensions_of_bonding": 3, "is_polar": false, "nearest_neighbours_Å": {"Pt–Sb": 2.73, "Pt–Pt": 2.79, "Rh–Pt": 2.79}, "neighbours": {"Rh": "12 Pt (8 at 2.79 and 4 at 2.81 Å) [cuboctahedron]", "Pt1": "8 Pt at 2.79 Å and 4 Rh at 2.81 Å [cuboctahedron]", "Pt2": "4 Sb at 2.81 Å and 8 Pt at 2.84 Å [cuboctahedron]", "Pt3": "8 Pt (4 at 2.80 and 4 at 3.05 Å) and 4 Sb at 2.84 Å [cuboctahedron]", "Pt4": "2 Sb at 2.73 Å, 2 Rh at 2.79 Å and 8 Pt (2 at 2.79, 4 at 2.81 and 2 at 3.05 Å) [cuboctahedron]", "Pt5": "8 Pt (2 at 2.80, 4 at 2.81 and 2 at 2.84 Å) and 4 Sb (2 at 2.84 and 2 at 3.13 Å) [cuboctahedron]", "Sb1": "12 Pt (4 at 2.81 and 8 at 2.84 Å) [cuboctahedron]", "Sb2": "12 Pt (4 at 2.73, 4 at 2.84 and 4 at 3.13 Å) [cuboctahedron]"}, "shortest_distances_of_other_pairs_Å": {"Rh–Sb": 3.84, "Rh–Rh": 3.97, "Sb–Sb": 3.97}, "lowest_mixture_of_other_formulas": [{"formula": "Pt5Sb2", "space_group": "Cmcm", "share_of_atoms": 0.656, "formation_energy_eV_per_atom": -0.302, "structure_is_by_analogy": true}, {"formula": "RhPt4", "space_group": "I4/m", "share_of_atoms": 0.312, "formation_energy_eV_per_atom": -0.02, "structure_is_from": "Alexandria"}, {"formula": "Pt", "share_of_atoms": 0.031}], "energy_above_that_mixture_meV_per_atom": 100}, "structure": {"cell": {"a": 3.973, "c": 16.558}, "sites": [["Rh", "1a", 0, 0, 0], ["Pt", "1c", 0.5, 0.5, 0], ["Pt", "1d", 0.5, 0.5, 0.5], ["Pt", "2h", 0.5, 0.5, 0.2584], ["Pt", "4i", 0, 0.5, 0.1183], ["Pt", "4i", 0, 0.5, 0.3777], ["Sb", "1b", 0, 0, 0.5], ["Sb", "2g", 0, 0, 0.2318]], "relaxed_in": "r²SCAN", "before_relaxation": {"source": "a calculated one from the Alexandria database", "space_group": "P4/mmm", "cell": {"a": 4.005, "c": 16.648}, "sites": [["Rh", "1a", 0, 0, 0], ["Pt", "1c", 0.5, 0.5, 0], ["Pt", "1d", 0.5, 0.5, 0.5], ["Pt", "2h", 0.5, 0.5, 0.2573], ["Pt", "4i", 0, 0.5, 0.119], ["Pt", "4i", 0, 0.5, 0.3772], ["Sb", "1b", 0, 0, 0.5], ["Sb", "2g", 0, 0, 0.2326]]}}, "notes_on_the_results": {"notes": ["The magnetic order is undecided, since the lowest states are too close to rank with confidence."]}, "run_times": {"relaxation_and_ground_state": ["The learned potential PET-MAD, first guess at the structure, which DFT may not use (16 atoms): 14 s on 4 vCPUs (AMD EPYC).", "Our DFT code, r²SCAN single point, 2 runs (16 atoms): 28 s (243 k-points, light settings) and 37 s (32 k-points, spin-polarised) on 4 vCPUs (Intel Xeon).", "Our DFT code, r²SCAN single point, 14 runs (spin-polarised): from 8 s (16 atoms, 256 k-points, light settings) to 3.7 min (64 atoms, 64 k-points, light settings) on 16 vCPUs, summing to 13 min.", "Our DFT code, r²SCAN relaxation, 2 runs (16 atoms, 243 k-points, spin-polarised, 6 steps): 40 to 42 s each on 16 vCPUs (Intel Xeon).", "Our DFT code, r²SCAN single point with band energies (16 atoms, 800 k-points, bands at 111 k-points, spin-polarised): 2.2 min on 16 vCPUs (Intel Xeon).", "Our DFT code, r²SCAN single point with density of states, 2 runs (16 atoms, 98 k-points, 784-point k-mesh for the density of states, spin-polarised): 17 to 29 s each on 16 vCPUs.", "Our DFT code, r²SCAN+SOC single point with density of states (16 atoms, 98 k-points, 784-point k-mesh for the density of states): 2.0 min on 16 vCPUs (Intel Xeon).", "Together these used 5.3 vCPU-hours."]}}